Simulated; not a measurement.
{"formula": "Sm2MnGa6", "space_group": "Fm-3m", "property": "Bader charges", "method": {"name": "r²SCAN, with Bader's analysis of the density", "program": "our DFT code", "known_error": "In our tests on ten compounds of lanthanides with 4f in the core, our DFT code's charge on the lanthanide was 0.03 to 0.08 e higher than VASP's, and no other element's differed by more."}, "notes": ["A Bader charge is not an oxidation state: in a salt it's usually smaller, and in an alloy it also counts how the atoms share the space.", "Our own script averages the atoms' charges, and gives any maximum of the density on a bond between two like atoms of a non-metal or metalloid to those atoms.", "Electrons between the atoms, as in an electride, count as an atom's unless the density has a maximum there.", "The remaining notes are on the crystal's structure and ground state.", "Sm is calculated as trivalent, with its 4f electrons held in the core, so their moment and levels are left out. Its PAW file is pslibrary's, regenerated with an added f projector that was set by agreement with VASP.", "r²SCAN can give a metal moments that are too large, or that the real one lacks, and can choose the wrong order."], "values": {"mean_charges_e": {"Sm": 1.44, "Mn": 0.3, "Ga": -0.53}, "mean_basin_volumes_Å3": {"Sm": 19.1, "Mn": 13.9, "Ga": 19.8}}, "structure": {"cell": {"a": 8.806}, "sites": [["Sm", "8c", 0.25, 0.25, 0.25], ["Mn", "4a", 0, 0, 0], ["Ga", "24e", 0.2842, 0, 0]], "relaxed_in": "r²SCAN", "starting_structure": "a calculated one from the Materials Project"}, "ground_state": {"method": "r²SCAN", "program": "our DFT code", "energy_above_hull_meV_per_atom": 0, "magnetic_order_without_4f_moments": "ferromagnetic"}, "run_times": {"this_property": ["Our DFT code, r²SCAN single point with Bader charges (9 atoms, 8×8×8 k-mesh, spin-polarised): 32 s on 4 vCPUs (AMD EPYC)."]}}